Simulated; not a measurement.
{"material": "amorphous B₅₃Si₄₇ at 2.061 g/cm³", "family": "covalent amorphous films", "design": {"base": "Si", "second": "B", "second_percent": 53, "third": null, "third_percent": 0, "fourth": null, "fourth_percent": 0, "packing": 87}, "nominal_atomic_percent": {"B": 53.0, "Si": 47.0}, "method": "One cell of this glass, which learned potentials quenched from the melt and DFT then relaxed. One cell's values scatter about the glass's. Springs hindered gas molecules from forming while it was hot, and where there is Si they also hinder any O from bonding to C or H. The density is an input. So fast a quench leaves far more dangling bonds than a real film has, and the composition may really crystallise or unmix. VASP then calculated the cells in r²SCAN+rVV10 at one k-point, without spin. A cell counts as relaxed if no force is over 0.15 eV/Å. A learned potential proposes how the ions follow a strain or a field, and directions in which it slides are pinned. That can leave one cell's modulus a fifth too high. The moduli are Voigt's averages, an upper bound. Neighbours are counted within 0.4 Å of the sum of their covalent radii but not across four-membered rings, and their means are over the atoms other than hydrogen. The mean bond length averages each kind of bond's median, and leaves out bonds to hydrogen. The formation energy is from the elements' crystals and molecules, whose runs had their own cutoff and k-meshes, with no correction. The electrons' responses are plain r²SCAN's. The spectrum is of independent electrons on a finer mesh, with the empty bands raised by HSE06's shift. The index is at 633 nm, from ε∞ in a finite field, with that spectrum's dispersion. A defect's absorption can pull a cell's index below √ε∞.", "check_against_measurements": {"summary": "Against measurements on deposited films, at their measured densities, this method's mean error, and its root-mean-square error in a change, were: Young's modulus 15% high and 31% (9 cases, and 4 with no value); index 31% high and 76% (10 cases, and 7 with no value); dielectric constant κ 4% low and 23% (13 cases, and 1 with no value). Over amorphous materials of all sorts, they were 1% high and 2% for 50 bond lengths, and 1% high and 13% for 53 coordination numbers. The index did no better than predicting no change. No formation energy or thermal conductivity was compared.", "properties": {"Young's modulus": {"bar": "missed, with an error in a change of 31%, against a bar of 22% and 143% for predicting no change", "least_change_taken_as_resolved": "37%"}, "dielectric constant κ": {"bar": "missed, with an error in a change of 23%, against a bar of 15% and 40% for predicting no change", "least_change_taken_as_resolved": "27%"}, "mean bond length": {"bar": "missed, with an error in a change of 2.7% among films, against a bar of 2% and 22% for predicting no change", "least_change_taken_as_resolved": "4%"}, "mean coordination number": {"bar": "missed, with an error in a change of 13% (15% among films), against a bar of 10% and 69% for predicting no change", "least_change_taken_as_resolved": "17%"}}, "failed": {"refractive index": "an error in a change of 76%, against a bar of 3.5% and 18% for predicting no change"}}, "doubts": ["Its gap in r²SCAN is under 0.25 eV on the spectrum's finer mesh, and defect levels often inflate such a cell's ε∞, which here is 16.5."], "atoms_in_the_cell": {"B": 54, "Si": 48}, "density_g_per_cm3": 2.061, "youngs_modulus_gpa": 136.198, "mean_coordination": 4.863, "mean_bond_length_angstrom": 2.036, "formation_energy_ev_per_atom": 0.345, "pressure_gpa": -5.003, "bulk_modulus_gpa": 72.786, "shear_modulus_gpa": 57.316, "electronic_dielectric_constant": 16.456, "hse06_gap_between_levels_at_gamma_ev": 0.57, "failures": [], "structure_from_the_learned_potential": {"cubic_cell_side_angstrom": 11.589, "positions_angstrom": {"B": [[4.586, 2.015, 4.735], [4.856, 0.444, 10.167], [6.02, 10.871, 9.706], [8.876, 3.884, 0.26], [8.747, 4.765, 4.976], [3.531, 10.832, 4.583], [7.923, 7.988, 4.757], [5.919, 1.045, 8.677], [7.585, 10.424, 6.154], [8.179, 0.993, 0.359], [7.686, 3.883, 7.651], [7.957, 9.302, 3.502], [9.151, 9.661, 6.644], [10.555, 6.85, 1.349], [0.8, 0.58, 3.534], [0.144, 3.936, 1.348], [8.943, 4.141, 2.226], [4.413, 0.426, 5.521], [9.213, 10.973, 5.445], [3.665, 0.705, 2.156], [7.838, 2.506, 10.989], [9.866, 6.985, 2.936], [11.348, 5.56, 0.558], [2.579, 0.286, 5.993], [9.466, 8.383, 3.984], [10.128, 3.061, 1.427], [1.834, 3.716, 0.484], [9.425, 10.284, 3.804], [8.183, 4.927, 6.531], [1.412, 2.223, 4.068], [6.792, 9.298, 4.973], [9.351, 8.108, 5.796], [1.849, 2.145, 5.832], [3.035, 2.884, 4.768], [7.754, 10.77, 4.441], [9.493, 1.339, 1.594], [7.732, 8.625, 6.399], [4.648, 0.548, 3.699], [3.569, 1.833, 6.185], [7.816, 3.402, 5.804], [7.76, 1.358, 2.062], [5.806, 9.502, 8.715], [3.587, 2.05, 3.25], [10.208, 9.513, 5.172], [1.733, 10.962, 4.591], [9.208, 5.435, 3.372], [9.509, 2.23, 11.567], [9.013, 2.497, 2.806], [0.842, 0.824, 5.258], [7.737, 4.843, 1.139], [1.5, 2.302, 1.132], [1.986, 1.444, 2.517], [6.833, 3.712, 0.278], [6.731, 1.992, 0.762]], "Si": [[10.906, 4.755, 5.132], [10.623, 11.521, 2.555], [3.949, 4.518, 8.458], [9.389, 2.676, 4.822], [0.689, 5.792, 10.238], [8.024, 9.124, 1.45], [2.421, 5.703, 6.993], [3.521, 6.727, 5.063], [4.815, 1.355, 0.414], [3.49, 3.58, 1.856], [4.363, 9.494, 7.418], [0.927, 3.777, 6.766], [11.421, 3.965, 8.926], [6.143, 5.488, 7.577], [9.319, 9.223, 10.214], [9.25, 5.829, 11.471], [2.808, 4.727, 10.605], [2.93, 0.667, 9.614], [0.746, 9.417, 7.875], [0.52, 9.77, 5.605], [7.36, 6.24, 4.187], [4.606, 9.111, 5.114], [4.181, 2.136, 8.158], [1.138, 0.959, 11.138], [6.655, 0.337, 3.345], [0.759, 7.05, 8.126], [10.457, 6.58, 6.613], [8.593, 7.024, 9.555], [10.436, 0.931, 6.021], [2.143, 10.928, 2.508], [7.024, 3.277, 2.45], [6.834, 7.807, 8.095], [9.756, 0.975, 8.31], [4.828, 3.846, 0.002], [10.398, 8.785, 0.648], [7.615, 10.697, 11.115], [7.589, 2.187, 8.922], [0.408, 10.565, 0.858], [2.825, 4.765, 3.879], [7.892, 6.734, 1.826], [2.536, 10.885, 7.787], [9.42, 5.173, 8.243], [0.641, 4.019, 3.322], [5.46, 5.469, 5.294], [5.994, 11.36, 7.078], [10.883, 1.968, 10.084], [6.101, 3.315, 4.699], [10.124, 10.222, 8.306]]}}, "structure_relaxed_by_dft": {"cubic_cell_side_angstrom": 11.589, "positions_angstrom": {"B": [[4.558, 2.014, 4.745], [4.776, 0.67, 10.021], [5.982, 10.878, 9.636], [8.745, 3.84, 0.178], [8.685, 4.729, 5.196], [3.524, 10.799, 4.461], [7.963, 8.002, 4.786], [5.908, 0.946, 8.673], [7.586, 10.44, 6.155], [8.098, 0.992, 0.353], [7.861, 3.302, 7.504], [7.99, 9.31, 3.506], [9.147, 9.707, 6.667], [10.288, 6.791, 1.286], [0.777, 0.662, 3.498], [0.081, 3.831, 1.375], [8.911, 4.165, 2.426], [4.397, 0.405, 5.492], [9.206, 11.013, 5.457], [3.665, 0.681, 2.162], [7.772, 2.496, 10.983], [9.822, 6.92, 3.034], [11.343, 5.403, 0.685], [2.485, 0.347, 5.985], [9.508, 8.411, 4.01], [10.038, 3.038, 1.459], [3.042, 2.949, 0.072], [9.452, 10.307, 3.82], [7.947, 4.798, 6.785], [1.32, 2.246, 4.104], [6.816, 9.307, 4.968], [9.391, 8.15, 5.841], [1.821, 2.173, 5.83], [2.994, 2.865, 4.725], [7.78, 10.777, 4.439], [9.433, 1.32, 1.617], [7.756, 8.653, 6.407], [4.656, 0.541, 3.706], [3.542, 1.802, 6.171], [7.763, 3.346, 5.781], [7.689, 1.353, 2.051], [5.721, 9.556, 8.632], [3.708, 2.036, 3.204], [10.219, 9.558, 5.195], [1.712, 10.999, 4.591], [9.364, 5.334, 3.617], [9.448, 2.242, 0.007], [8.982, 2.475, 2.83], [0.802, 0.852, 5.236], [7.774, 4.8, 1.306], [1.614, 2.727, 1.181], [2.027, 1.547, 2.51], [6.815, 3.742, 0.363], [6.626, 1.996, 0.732]], "Si": [[10.886, 4.862, 5.23], [10.608, 11.532, 2.552], [4.177, 4.53, 8.279], [9.376, 2.624, 4.849], [0.801, 5.682, 10.36], [7.956, 9.174, 1.442], [2.471, 5.659, 6.984], [3.474, 6.716, 4.996], [4.667, 1.414, 0.365], [3.586, 3.672, 2.03], [4.257, 9.571, 7.336], [0.919, 3.795, 6.807], [11.351, 4.016, 8.948], [6.135, 5.69, 7.32], [9.225, 9.206, 10.197], [9.227, 5.773, 11.373], [3.019, 4.609, 10.37], [2.843, 0.691, 9.566], [0.75, 9.363, 7.907], [0.526, 9.779, 5.613], [7.513, 6.257, 4.145], [4.583, 9.087, 5.031], [4.229, 2.125, 8.114], [1.244, 1.191, 11.248], [6.641, 0.312, 3.362], [0.915, 7.032, 8.228], [10.622, 6.714, 6.703], [8.483, 7.026, 9.54], [10.446, 0.958, 6.077], [2.103, 10.963, 2.542], [6.995, 3.241, 2.494], [6.757, 7.881, 8.031], [9.861, 0.914, 8.403], [4.835, 4.362, 0.183], [10.263, 8.759, 0.624], [7.509, 10.702, 11.11], [7.641, 1.98, 8.973], [0.357, 10.523, 0.899], [2.641, 4.782, 3.883], [8.054, 6.79, 1.696], [2.408, 10.931, 7.764], [9.455, 5.287, 8.116], [0.499, 3.996, 3.36], [5.47, 5.515, 5.051], [5.949, 11.334, 7.024], [10.895, 2.041, 10.165], [6.051, 3.307, 4.678], [10.134, 10.161, 8.345]]}}, "run_times": ["melt and quenches on learned NEPs in LAMMPS, and an anneal on PET-MAD-S 1.6, 6 runs (98 to 102 atoms): 4,674 to 7,760 s each on 4 vCPUs (AMD EPYC).", "r²SCAN+rVV10 relaxation in VASP, 6 runs (98 to 102 atoms): 407 to 1,359 s each on 16 vCPUs (AMD EPYC, Intel Xeon).", "r²SCAN response to a field in VASP, 3 runs (98 to 102 atoms): 1,373 to 1,684 s each on 16 vCPUs (AMD EPYC).", "r²SCAN+rVV10 force constants in VASP, 3 runs (98 to 102 atoms): 417 to 725 s each on 16 vCPUs (AMD EPYC).", "r²SCAN+rVV10 elastic constants in VASP, 6 runs (98 to 102 atoms): 699 to 1,069 s each on 16 vCPUs (AMD EPYC).", "HSE06 levels in VASP, 4 runs (98 to 102 atoms): 65 to 90 s each on 16 vCPUs (AMD EPYC, Intel Xeon).", "r²SCAN optical spectrum in VASP, 4 runs (98 to 102 atoms): 278 to 371 s each on 16 vCPUs (AMD EPYC).", "r²SCAN response to a field in VASP, with no result: 68 s on 16 vCPUs (AMD EPYC)."]}